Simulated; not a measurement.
{"series": "Si on La's site in different crystals", "what_changes": "the host, in order of its band gap", "about": "These values are gathered from the members' own records, and the series may have further members that aren't given here. A pair of members is compared in the methods that have both. The methods disagree on it if two put it in opposite orders, each by more than any stated margin, and it's otherwise too close to tell if one is within that margin. Signs are counted likewise. A percentage is null where the mean size is within the margin. Agreement between methods doesn't show that they're right.", "quantities": [{"quantity": "formation energy from the elements at 0 K, with the Fermi level in mid-gap, in eV", "methods_and_checks": ["The guest comes from its element at 0 K, and any atom that it replaces returns to its own, so no compound limits their chemical potentials. The Fermi level is in the middle of HSE06's gap, and each method has its own lowest charge there. The elements have r²SCAN's structures and magnetic orders in each method, but for weak moments and moves worth under 0.05 eV, and any change that r²SCAN found in a larger supercell is added in each. Unless it's noted otherwise, the r²SCAN and rev-vdW-DF2 values are VASP's, shifted by our DFT code's difference from it on single points in r²SCAN. The HSE06 value comes from the same code and supercells as its levels, with no dispersion forces. The rev-vdW-DF2 value comes from single points in VASP on r²SCAN's structures and spins, at each charge within 0.5 eV of the lowest in r²SCAN. HSE06's and rev-vdW-DF2's formation energies haven't been checked against measurements."], "members": [{"member": "La2O3 (Ia-3)", "note": "HSE06's value rests on elemental La, and a hybrid is poorly suited to a metal with partly filled d bands.", "r²SCAN": 2.56, "HSE06": 2.53, "rev-vdW-DF2": 2.75}, {"member": "La2O3 (P-3m1)", "note": "HSE06's value rests on elemental La, and a hybrid is poorly suited to a metal with partly filled d bands.", "r²SCAN": 1.82, "HSE06": 1.63, "rev-vdW-DF2": 2.12}, {"member": "LaAlO3 (R-3c)", "note": "HSE06's value rests on elemental La, and a hybrid is poorly suited to a metal with partly filled d bands.", "r²SCAN": 6.16, "HSE06": 5.8, "rev-vdW-DF2": 6.08}], "agreement": {"margin": 0.1, "all methods": {"on_each_member's_sign": {"agree": 3, "disagree": 0}, "on_each_pair's_order": {"agree": 3, "disagree": 0}}, "HSE06 against r²SCAN": {"on_each_member's_sign": {"agree": 3, "disagree": 0}, "on_each_pair's_order": {"agree": 3, "disagree": 0}, "mean_difference": -0.193, "mean_absolute_difference_as_percent_of_the_mean_size": 5.5, "mean_absolute_difference_in_changes_between_members_as_percent_of_their_mean_size": 7.6}, "rev-vdW-DF2 against r²SCAN": {"on_each_member's_sign": {"agree": 3, "disagree": 0}, "on_each_pair's_order": {"agree": 3, "disagree": 0}, "mean_difference": 0.137, "mean_absolute_difference_as_percent_of_the_mean_size": 5.4, "mean_absolute_difference_in_changes_between_members_as_percent_of_their_mean_size": 8.8}}}, {"quantity": "the donor level, at which it stops being positive, in eV below the conduction-band bottom", "methods_and_checks": ["Each member is one guest atom in a supercell at one k-point, corrected for the cell's size, and usually by a larger cell in r²SCAN, which in narrow gaps has four. With VASP its structures were searched for in PBEsol and relaxed in r²SCAN, with rVV10 where that is named. The hybrids HSE06 and DD-RSH-CAM, in our DFT code, start mainly from those and from each other's, and r²SCAN's levels are set against HSE06's band edges, so the three aren't independent. Spin–orbit coupling is left out. Where an element has several sites, members may be on different ones. A value that isn't settled is left out, and the members' own records have further doubts. On 104 measured levels r²SCAN was 14% of the gap off on average, which passed our mark. It missed on 3d metals on a site and in Ge. On 105 measured levels HSE06 was 13% of the gap off on average, which passed our mark. It missed on 3d metals on a site, on interstitials and in Ge. On 98 measured levels DD-RSH-CAM was 16% of the gap off on average, which passed our mark. It missed on 3d metals on a site, on interstitials, in Ge, on single acceptors, on interstitial hydrogen and on 3d metals. The tests of the method as it's run here weren't blind: the calculation, and our rules for which values count, were refined after results on those cases had been seen, though nothing was fitted to them. In earlier blind tests against measurement, all three passed our mark on hydrogen and missed it on single donors, and r²SCAN passed it on 3d metals and missed it on single acceptors. A level in the gap is never negative, so the tally of signs says nothing here."], "members": [{"member": "La2O3 (P-3m1)", "note": "It is (+1/−1) in r²SCAN. It isn't settled in HSE06 and DD-RSH-CAM.", "r²SCAN": 0.66}, {"member": "LaAlO3 (R-3c)", "note": "It is (+1/−1) in each method.", "r²SCAN": 1.82, "HSE06": 1.88, "DD-RSH-CAM": 2.04}]}, {"quantity": "the acceptor level, at which it turns negative, in eV above the valence-band top", "methods_and_checks": ["Each member is one guest atom in a supercell at one k-point, corrected for the cell's size, and usually by a larger cell in r²SCAN, which in narrow gaps has four. With VASP its structures were searched for in PBEsol and relaxed in r²SCAN, with rVV10 where that is named. The hybrids HSE06 and DD-RSH-CAM, in our DFT code, start mainly from those and from each other's, and r²SCAN's levels are set against HSE06's band edges, so the three aren't independent. Spin–orbit coupling is left out. Where an element has several sites, members may be on different ones. A value that isn't settled is left out, and the members' own records have further doubts. On 104 measured levels r²SCAN was 14% of the gap off on average, which passed our mark. It missed on 3d metals on a site and in Ge. On 105 measured levels HSE06 was 13% of the gap off on average, which passed our mark. It missed on 3d metals on a site, on interstitials and in Ge. On 98 measured levels DD-RSH-CAM was 16% of the gap off on average, which passed our mark. It missed on 3d metals on a site, on interstitials, in Ge, on single acceptors, on interstitial hydrogen and on 3d metals. The tests of the method as it's run here weren't blind: the calculation, and our rules for which values count, were refined after results on those cases had been seen, though nothing was fitted to them. In earlier blind tests against measurement, all three passed our mark on hydrogen and missed it on single donors, and r²SCAN passed it on 3d metals and missed it on single acceptors. A level in the gap is never negative, so the tally of signs says nothing here."], "members": [{"member": "La2O3 (P-3m1)", "note": "It is (+1/−1) in r²SCAN. It isn't settled in HSE06 and DD-RSH-CAM.", "r²SCAN": 4.62}, {"member": "LaAlO3 (R-3c)", "note": "It is (+1/−1) in each method.", "r²SCAN": 3.5, "HSE06": 3.6, "DD-RSH-CAM": 4.38}]}]}